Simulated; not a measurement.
{"step": "Zn(C2H5)* + H* → Zn* + C2H6*", "face": "Rh(111)", "about": "Part of a network of reactions for the thermal atomic layer deposition of Rh on itself. The slab was cut from the crystal at rev-vdW-DF2's lattice (a = 3.811 Å), and is 6.6 Å thick, with its lowest 50% of atoms held. In rev-vdW-DF2's tests of this slab with Cl, CO and an adatom, a finer k-mesh than the energies' moved an energy of adsorption by up to 0.01 eV (0.6%), a wider cell (where the site was the same) by 0.04 eV (2.1%), and more held layers by 0.06 eV (3.0%), where the percentages are of those energies' mean size. The clean slab has no moment in rev-vdW-DF2, but r²SCAN+rVV10 has a magnetic state that is 3 meV an atom lower, which isn't used.", "method": "Plane-wave PAW DFT in our DFT code. rev-vdW-DF2 made the structures and vibrations, from starts that learned potentials proposed, and r²SCAN+rVV10, optB88-vdW and RPBE are single points on those structures. optB88-vdW is close kin to rev-vdW-DF2, so their agreement shows little, and RPBE has no dispersion, so it binds large fragments too weakly. A star marks what is adsorbed. Each fragment is alone in its cell on a clean face, where a film that grows is crowded and rough. Energies are electronic, with no zero-point energy unless they say so. The slab is Rh64, with its lowest 32 atoms held, in a cell of 1.01 nm² by 25 Å, with a dipole correction. Its k-mesh is 2×2 shifted for structures and 3×3 shifted for energies, which are extrapolated from a Gaussian smearing of 0.2 eV. Each energy had a search for lower electronic states. rev-vdW-DF2's also tested for a magnet, and the other methods have spin only where it found one. Wavenumbers are with the slab held still, so by the reduced mass the stretch of a bond to one of its atoms is too low, by up to about half where that atom is much the lighter. Reactants and products are each at their lowest found, and apart, from runs that aren't among those timed here. Atoms count as bonded within 1.22 times the sum of their covalent radii plus 0.1 Å, and hollows of different stacking aren't told apart.", "search": "The learned potential PET-MAD began 18 scans and 40 guesses with the bonds half made, and refined the lowest, which it also tried at 24 other places. Another learned potential climbed from 32 copies of the lowest tops. DFT tried 4 of the lowest paths, and a lower one may exist. Moves between sites and conformers are taken to be faster than the step. One calculator jumped between all these structures, which is the likely cause of any warning on its trajectory's energy.", "known_errors": ["Against 15 barriers of small molecules on Ru, Rh, Ir and NiAl, derived from measurements (three are those of functionals that match molecular beams, one of them RPBE), the mean absolute error was 0.41 eV (46% of the mean size) in rev-vdW-DF2, 0.50 (55%) in r²SCAN+rVV10, 0.35 (39%) in optB88-vdW and 0.16 (18%) in RPBE. On average rev-vdW-DF2 put the 7 from the gas 0.56 eV (77%) too low, the 5 splittings on the surface 0.29 eV (31%) too low and the 3 recombinations 0.28 eV (22%) too high. In rev-vdW-DF2, 29 differences between them of over 0.2 eV (0.87 on average) were 58% off, and 86% had the right sign. So rev-vdW-DF2 missed our pass mark (0.2 eV and 25%, with differences under 50% off and 85% right in sign). RPBE met it. Trends between faces are barely tested. No measured case had a halogen, a precursor or a large ligand, or was on Mo or a silicide.", "In all 26 whole reactions that were checked against tabulated enthalpies (of metal halides, carbonyls and RuO₄), all four methods put the way from the gaseous precursor to the film too far uphill, by a mean 1.6 to 1.9 eV a molecule (47% to 57% of the mean size). Their spread doesn't show this error, and how it's shared among the steps is unknown.", "A random 162 steps were searched again on PET-MAD alone, about three times as hard and from another seed. In rev-vdW-DF2 its top was over 0.1 eV lower (about 14% of a typical barrier) in 24, and that much higher in 11. Only 10 of the lower ones were converged saddles that lead to the products, and those were at most 0.5 eV lower.", "As a test of the program alone, VASP made r²SCAN+rVV10 single points on the same structures for 1099 steps of smaller fragments without spin. Its barriers differed from our DFT code's by a mean 0.004 eV (0.6% of their mean size), and by at most 0.03."], "outcome": "The top is a saddle that was converged on DFT's forces, with a negative curvature along its mode. DFT relaxations from its two sides gave the structures before and after it. Those could stop at 0.05 eV/Å, so either may be a shelf and no true minimum.", "top_above_the_reactants_eV": {"rev-vdW-DF2": 1.17, "r²SCAN+rVV10": 1.2, "optB88-vdW": 1.19, "RPBE": 1.38, "range": "0.21 eV, 17% of their mean size (0.03 eV without RPBE)"}, "reaction_energy_eV": {"rev-vdW-DF2": -0.15, "r²SCAN+rVV10": -0.06, "optB88-vdW": -0.22, "RPBE": 0.02, "range": "0.24 eV, 213% of their mean size (0.16 eV without RPBE)", "signs": "too near zero to tell"}, "rates": {"about": "By transition-state theory, at kT/h over the highest in free energy of the top and the two sides, with no tunnelling, diffusion or count of equivalent paths. Where two fragments meet, a constant is per site, and is to be multiplied by both coverages. The adsorbate's atoms vibrate harmonically on a rigid slab, with imaginary modes and those under 50 cm⁻¹ raised to that, which understates the entropy of what is loosely bound.", "°C": [200, 300, 400], "forward": {"rev-vdW-DF2_zero_point_change_to_the_top_eV": -0.05, "rev-vdW-DF2_prefactor_over_the_top_at_300_°C_per_s": "2.5e+12", "log10_rate_constant_per_s": {"rev-vdW-DF2": [0.5, 2.6, 4.1], "r²SCAN+rVV10": [0.2, 2.4, 3.9], "optB88-vdW": [0.3, 2.4, 4.0], "RPBE": [-1.8, 0.7, 2.5], "range": [2.3, 1.9, 1.6], "range_without_RPBE": [0.3, 0.2, 0.2]}}, "backward": {"rev-vdW-DF2_zero_point_change_to_the_top_eV": -0.16, "rev-vdW-DF2_prefactor_over_the_top_at_300_°C_per_s": "4.4e+11", "log10_rate_constant_per_s": {"rev-vdW-DF2": [-0.8, 1.4, 3.0], "r²SCAN+rVV10": [0.0, 2.0, 3.5], "optB88-vdW": [-1.7, 0.7, 2.3], "RPBE": [-1.2, 1.0, 2.7], "range": [1.7, 1.3, 1.2], "range_without_RPBE": [1.7, 1.3, 1.2]}}}, "in_rev-vdW-DF2": {"apart": {"Zn(C2H5)*": "Zn to 3 Rh", "H*": "H to 3 Rh", "Zn*": "Zn to 3 Rh", "C2H6*": "no bond to the slab"}, "along_the_path": {"before": {"eV_against_the_top_on_the_structures_mesh": -1.2, "parting_Zn1–C2_Å": 1.98, "forming_C2–H9_Å": 4.28, "bonded": "Zn to 3 Rh; H to 3 Rh"}, "top": {"eV_against_the_top_on_the_structures_mesh": 0.0, "parting_Zn1–C2_Å": 2.18, "forming_C2–H9_Å": 1.64, "bonded": "Zn to 3 Rh; H to 1 Rh"}, "after": {"eV_against_the_top_on_the_structures_mesh": -1.25, "parting_Zn1–C2_Å": 3.45, "forming_C2–H9_Å": 1.1, "bonded": "Zn to 3 Rh"}}, "at_the_top": {"bonds_to_the_slab_Å": {"Zn1–Rh(s)": [2.5, 2.54, 2.56], "H9–Rh(s)": [1.77]}, "own_bonds_Å": {"Zn1–C2": 2.18, "C2–H3": 1.1, "C2–H4": 1.11, "C2–C5": 1.51, "C5–H6": 1.1, "C5–H7": 1.1, "C5–H8": 1.1, "Zn1–H9": 1.82}, "bader_charge_e": 0.42, "bader_charges_e": {"Zn1": 0.53, "C2": -0.24, "H3": 0.04, "H4": 0.02, "C5": 0.03, "H6": 0.0, "H7": 0.01, "H8": 0.01, "H9": 0.02}, "work_function_eV": {"clean": 5.43, "with_it": 4.61}, "d_band_centre_of_the_bonded_atoms_when_clean_eV": -1.77, "largest_move_of_a_slab_atom_Å": 0.08, "wavenumbers_cm-1": "1003i 24 68 72 85 129 159 189 260 342 597 646 850 930 1003 1064 1164 1249 1361 1406 1430 1431 2887 2910 2961 2992 3011", "structure_Å": "Zn1 0.00 0.00 1.99; C2 1.54 -0.55 3.43; H3 1.92 -1.57 3.48; H4 0.71 -0.49 4.16; C5 2.59 0.53 3.63; H6 2.16 1.54 3.59; H7 3.09 0.41 4.60; H8 3.37 0.47 2.85; H9 1.63 -0.81 1.81; Rh(s) -1.33 -0.80 0.02; Rh(s) 1.47 -0.81 0.05; Rh(s) 0.06 1.60 0.02"}}, "run_times": ["a search for a fragment's poses with the learned potential PET-MAD (72 atoms): 308 s on 16 vCPUs (AMD EPYC).", "a search for a step's saddles with the learned potential PET-MAD (73 atoms): 2,215 s on 16 vCPUs (AMD EPYC).", "rev-vdW-DF2 search for a saddle and its ends in our DFT code, with the learned potential PET-MAD choosing the steps, 2 runs (73 atoms): 574 to 3,124 s each on 16 vCPUs (Intel Xeon).", "rev-vdW-DF2 relaxation of a slab in our DFT code (64 atoms): 27 s on 16 vCPUs (AMD EPYC).", "rev-vdW-DF2 single point on a slab in our DFT code, with a search for lower electronic states, 3 runs (64 to 73 atoms): 18 to 299 s each on 16 vCPUs (AMD EPYC).", "r²SCAN+rVV10 single point on a slab in our DFT code, with a search for lower electronic states, 2 runs (64 to 73 atoms): 101 to 172 s each on 16 vCPUs (AMD EPYC).", "optB88-vdW single point on a slab in our DFT code, with a search for lower electronic states, 2 runs (64 to 73 atoms): 40 to 75 s each on 16 vCPUs (AMD EPYC).", "RPBE single point on a slab in our DFT code, with a search for lower electronic states, 2 runs (64 to 73 atoms): 29 to 54 s each on 16 vCPUs (AMD EPYC).", "searches for saddles and their ends with a learned potential, and not DFT (73 atoms): 8 s on one shared H100.", "rev-vdW-DF2 force constants of an adsorbate by finite differences in our DFT code, 2 runs (73 atoms): 412 to 495 s each on 16 vCPUs (AMD EPYC, Intel Xeon)."]}